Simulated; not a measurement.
{"formula": "Si3N4", "space_group": "P6_3/m", "property": "a dopant's or impurity's charge states, levels and formation energy", "of": {"defect": "C on N's site", "site": ["N", "2c", "1/3", "2/3", 0.25]}, "series": ["Guests on N's site in Si3N4 (P6_3/m)", "C on N's site in different crystals"], "results": {"r²SCAN": {"method": {"name": "r²SCAN supercell at one k-point, searched from several starting structures in PBEsol, corrected for its size, and set against HSE06's band edges, with the energies of the states that are stable or nearly so from a larger supercell of 168 atoms", "program": "VASP 6.6.1 for the supercells and the alignment of the band edges, and our DFT code for the host's permittivities, gap in HSE06 and competing phases, with our own scripts for the search, the relaxations and the size correction", "known_error": "As it's run here, 23 levels of single acceptors were 0.20 eV from measured ones on average, or 48% of their mean depth, and mostly too deep. It gave no value for 1 more, which may be the harder ones. The tests of the method as it's run here weren't blind: the calculation, and our rules for which values count, were refined after results on those cases had been seen, though nothing was fitted to them. With earlier builds and no larger supercell, a blind test missed our pass mark on 15 acceptors, whose depths were 0.20 eV from measured ones on average (75% of the mean depth), and mostly too large. Formation energies were checked only for 8 interstitial 3d metals in Si, and were 0.43 eV (16%) from measured ones on average, and mostly too low.", "formation_energies": "They are VASP's, all lowered by 0.10 eV, which is our DFT code's difference from it on single points at a charge of −1, each with its own elements. That is because VASP's PAW files here are lighter."}, "values": {"host_band_gap_in_HSE06_eV": 5.77, "stable_charges": [1, 0, -1], "transition_levels": [{"charges": "+1/0", "above_valence_band_eV": 0.95, "below_conduction_band_eV": 4.82}, {"charges": "0/-1", "above_valence_band_eV": 2.64, "below_conduction_band_eV": 3.12}], "formation_energy_with_fermi_level_at_valence_band_top_eV": {"+1": 0.84, "0": 1.79, "-1": 4.43}, "formation_energy_with_fermi_level_in_mid_gap_eV": 1.55, "growth_for_these_energies": {"favours_the_defect": "most", "chemical_potentials_from_elements_at_0_K_eV": {"C": 0.0, "N": -1.79}, "in_equilibrium_with": ["elemental C", "solid SiC from the Materials Project"]}, "unpaired_electrons": {"+1": 0, "0": 1, "-1": 0}, "capture_of_a_carrier": {"charge_before": 0, "captures": "electron", "zero_phonon_line_eV": 3.12, "relaxation_energy_eV": 0.81, "mean_phonon_energy_meV": 92, "huang_rhys_factor": 8.8, "classical_barrier_to_nonradiative_capture_eV": 1.65, "emission_peak_if_radiative_eV": 2.31, "emission_width_at_300_K_eV": 0.66}}, "bader_charges": {"method": "Bader's partition of r²SCAN's density in our DFT code, on VASP's structures and spins, in units of e. They are usually much smaller than formal charges.", "by_the_cell's_charge": {"+1": {"guest": -1.86, "atom_that_it_replaces": -2.41, "nearest_neighbours": [{"element": "Si", "count": 3, "mean_charge": 3.14, "in_the_perfect_crystal": 3.22}, {"element": "N", "count": 1, "mean_charge": -1.94, "in_the_perfect_crystal": -2.41}]}, "0": {"guest": -2.34, "atom_that_it_replaces": -2.41, "nearest_neighbours": [{"element": "Si", "count": 3, "mean_charge": 3.17, "in_the_perfect_crystal": 3.22}]}, "−1": {"guest": -2.92, "atom_that_it_replaces": -2.41, "nearest_neighbours": [{"element": "Si", "count": 3, "mean_charge": 3.15, "in_the_perfect_crystal": 3.22}]}}}, "second_code": {"method": "Our DFT code repeated the stable states in r²SCAN as single points on VASP's structures and spins, with its own PAW files and its own energies of the elements. It then searched each for a lower electronic state, with the spin free and the atoms held. The structures, the band edges, any change in a larger supercell and any hydrogen-like estimate are taken from the first calculation, so those aren't checked.", "levels_above_valence_band": {"(+1/0)": {"VASP_eV": 0.95, "dft_eV": 0.99, "difference_as_percent_of_the_gap": 0.7}, "(0/−1)": {"VASP_eV": 2.64, "dft_eV": 2.62, "difference_as_percent_of_the_gap": -0.5}}, "formation_energy_from_the_elements_in_mid_gap": {"VASP_eV": 3.44, "dft_eV": 3.34, "difference_as_percent": -2.9}, "search_by_charge": {"+1": "It found no state more than 0.05 eV lower.", "0": "It found no state more than 0.05 eV lower.", "−1": "It found no state more than 0.05 eV lower."}}, "g0w0": {"method": "Our DFT code ran G₀W₀ from r²SCAN, without spin–orbit coupling, on the host's own cell, with a k-mesh of 5×2×2, and on the defect's closed shells, with the supercell's 84 sites and one k-point. A closed shell's quasiparticle gives the level with the atoms held, and our own code corrects that for the cell's size, taking its charge as a point. VASP's energy of the relaxation that follows is added where an electron leaves, and subtracted where one arrives. A level that takes several electrons at once is the mean of its steps. These levels weren't converged in the cell's size or checked against measurements, and a d or f level can depend strongly on the functional from which G₀W₀ starts.", "host's_gap_eV": 6.63, "levels": {"(+1/0)": {"r²SCAN's_level_as_percent_of_HSE06's_gap": 16, "G₀W₀'s_level_above_its_valence_band_eV": 1.41, "as_percent_of_its_gap": 21, "steps": [{"from_charge": 1, "to_charge": 0, "G₀W₀'s_level_with_the_atoms_held_eV": 5.13, "r²SCAN's_relaxation_energy_eV": 3.63, "change_in_a_larger_supercell_eV": -0.09}]}, "(0/−1)": {"r²SCAN's_level_as_percent_of_HSE06's_gap": 46, "G₀W₀'s_level_above_its_valence_band_eV": 2.85, "as_percent_of_its_gap": 43, "steps": [{"from_charge": -1, "to_charge": 0, "G₀W₀'s_level_with_the_atoms_held_eV": 2.06, "r²SCAN's_relaxation_energy_eV": 0.78}]}}}}, "HSE06": {"method": {"name": "HSE06 supercell at one k-point, with the atoms relaxed from where r²SCAN left them after a search in PBEsol, and corrected for its size, with r²SCAN's changes of energy in a larger supercell of 168 atoms", "program": "Our DFT code, after the semilocal runs in VASP 6.6.1, with our own scripts for the search, the relaxations and the size correction", "known_error": "As it's run here, 22 levels of single acceptors were 0.12 eV from measured ones on average, or 29% of their mean depth. It gave no value for 2 more, which may be the harder ones. The tests of the method as it's run here weren't blind: the calculation, and our rules for which values count, were refined after results on those cases had been seen, though nothing was fitted to them."}, "values": {"host_band_gap_eV": 5.77, "stable_charges": [1, 0, -1], "transition_levels": [{"charges": "+1/0", "above_valence_band_eV": 1.12, "below_conduction_band_eV": 4.64}, {"charges": "0/-1", "above_valence_band_eV": 2.46, "below_conduction_band_eV": 3.3}], "capture_of_a_carrier": {"charge_before": 0, "captures": "electron", "zero_phonon_line_eV": 3.3, "relaxation_energy_eV": 0.91, "mean_phonon_energy_meV": 94, "huang_rhys_factor": 9.7, "classical_barrier_to_nonradiative_capture_eV": 1.56, "emission_peak_if_radiative_eV": 2.39, "emission_width_at_300_K_eV": 0.71}}}, "DD-RSH-CAM": {"method": {"name": "DD-RSH-CAM supercell at one k-point, with the atoms relaxed from where r²SCAN left them after a search in PBEsol, and corrected for its size, with r²SCAN's changes of energy in a larger supercell of 168 atoms", "program": "Our DFT code, after the semilocal runs in VASP 6.6.1, with our own scripts for the search, the relaxations and the size correction", "known_error": "As it's run here, 20 levels of single acceptors were 0.53 eV from measured ones on average, or 122% of their mean depth, and mostly too deep. We count that as a miss. It gave no value for 4 more, which may be the harder ones. The tests of the method as it's run here weren't blind: the calculation, and our rules for which values count, were refined after results on those cases had been seen, though nothing was fitted to them."}, "values": {"host_band_gap_eV": 6.87, "stable_charges": [1, 0, -1], "transition_levels": [{"charges": "+1/0", "above_valence_band_eV": 1.65, "below_conduction_band_eV": 5.22}, {"charges": "0/-1", "above_valence_band_eV": 3.22, "below_conduction_band_eV": 3.65}]}}}, "formation_energy_from_the_elements_in_mid_gap": {"about": "The guest comes from its element at 0 K, and any atom that it replaces returns to its own, so no compound limits their chemical potentials. The Fermi level is in the middle of HSE06's gap, and each method has its own lowest charge there. The elements have r²SCAN's structures and magnetic orders in each method, but for weak moments and moves worth under 0.05 eV, and any change that r²SCAN found in a larger supercell is added in each. Unless it's noted otherwise, the r²SCAN and rev-vdW-DF2 values are VASP's, shifted by our DFT code's difference from it on single points in r²SCAN. The HSE06 value comes from the same code and supercells as its levels, with no dispersion forces. The rev-vdW-DF2 value comes from single points in VASP on r²SCAN's structures and spins, at each charge within 0.5 eV of the lowest in r²SCAN. HSE06's and rev-vdW-DF2's formation energies haven't been checked against measurements.", "r²SCAN": {"program": "VASP, shifted towards our DFT code", "charge": -1, "energy_eV": 3.34}, "HSE06": {"program": "our DFT code", "charge": -1, "energy_eV": 3.19, "by_charge_with_fermi_level_at_valence_band_top_eV": {"+1": 2.48, "0": 3.61, "−1": 6.07}}, "rev-vdW-DF2": {"program": "VASP, shifted towards our DFT code", "charge": -1, "energy_eV": 3.18}, "agreement": {"on_the_sign": "they agree", "spread_eV": 0.16, "spread_as_percent_of_the_mean_size": 5}}, "explaining_quantities": {"about": "These are for the first supercell, and the charges that came out stable, except those whose energy is only an estimate. Each functional relaxes from the last one's structure, and stops once it's predicted to gain under 8 meV more (16 in r²SCAN, after its first step), so distances may be a few hundredths of an Å off its own minimum, or still the last one's. One k-point can split bonds that should be equal, by as much as 6% for a soft centre in a narrow gap, and so a splitting of that size doesn't show a real distortion. A guest's move off its site may be false too. Orbitals are Kohn–Sham ones at the supercell's one k-point, which misses the band edges, and count from that functional's own valence-band top with no correction for the cell's charge, so they aren't transition levels. The nearest atoms needn't all be bonded.", "host_band_edges_on_r²SCAN's_structure_with_the_mean_potentials_aligned": {"r²SCAN": {"valence_band_top_eV": 0.0, "conduction_band_bottom_eV": 4.98}, "HSE06": {"valence_band_top_eV": -0.69, "conduction_band_bottom_eV": 5.08}}, "host_static_permittivity_in_r²SCAN_principal_values": [7.8, 7.8, 7.8], "r²SCAN": {"moments_and_shares": "within VASP's atomic spheres", "nearest_atoms_of_the_replaced_atom_Å": {"Si": [1.73, 1.73, 1.73]}, "by_charge": {"+1": {"nearest_atoms_Å": {"N": [1.67], "Si": [1.91, 1.91, 1.91]}, "guest_off_its_site_Å": 0.62, "largest_move_of_a_host_atom_Å": 0.61, "the_cell's_moment_μB": 0, "highest_filled_orbital": {"eV": -0.31, "percent_on_the_guest": 0}, "lowest_empty_orbital": {"eV": 3.8, "percent_on_the_guest": 29}}, "0": {"no_atom_moved_in_this_functional": true, "nearest_atoms_Å": {"Si": [1.8, 1.8, 1.8]}, "guest_off_its_site_Å": 0.0, "largest_move_of_a_host_atom_Å": 0.09, "the_cell's_moment_μB": 1, "moment_on_the_guest_μB": 0.39, "highest_filled_orbital": {"eV": 0.13, "percent_on_the_guest": 43}, "lowest_empty_orbital": {"eV": 2.11, "percent_on_the_guest": 56}}, "-1": {"no_atom_moved_in_this_functional": true, "nearest_atoms_Å": {"Si": [1.74, 1.74, 1.74]}, "guest_off_its_site_Å": 0.0, "largest_move_of_a_host_atom_Å": 0.07, "the_cell's_moment_μB": 0, "highest_filled_orbital": {"eV": 1.5, "percent_on_the_guest": 55}, "lowest_empty_orbital": {"eV": 5.33, "percent_on_the_guest": 0}}}}, "HSE06": {"moments_and_shares": "Hirshfeld's and Voronoi's, in our DFT code", "nearest_atoms_of_the_replaced_atom_Å": {"Si": [1.73, 1.73, 1.73]}, "by_charge": {"+1": {"no_atom_moved_in_this_functional": true, "nearest_atoms_Å": {"N": [1.67], "Si": [1.91, 1.91, 1.91]}, "guest_off_its_site_Å": 0.62, "largest_move_of_a_host_atom_Å": 0.61, "the_cell's_moment_μB": 0, "highest_filled_orbital": {"eV": -0.33, "percent_on_the_guest": 0}, "lowest_empty_orbital": {"eV": 4.81, "percent_on_the_guest": 24}}, "0": {"nearest_atoms_Å": {"Si": [1.81, 1.81, 1.81]}, "guest_off_its_site_Å": 0.0, "largest_move_of_a_host_atom_Å": 0.09, "the_cell's_moment_μB": 1, "moment_on_the_guest_μB": 0.57, "highest_filled_orbital": {"eV": 0.27, "percent_on_the_guest": 47}, "lowest_empty_orbital": {"eV": 3.08, "percent_on_the_guest": 56}}, "-1": {"no_atom_moved_in_this_functional": true, "nearest_atoms_Å": {"Si": [1.74, 1.74, 1.74]}, "guest_off_its_site_Å": 0.0, "largest_move_of_a_host_atom_Å": 0.07, "the_cell's_moment_μB": 0, "highest_filled_orbital": {"eV": 1.58, "percent_on_the_guest": 54}, "lowest_empty_orbital": {"eV": 6.14, "percent_on_the_guest": 0}}}}, "DD-RSH-CAM": {"moments_and_shares": "Hirshfeld's and Voronoi's, in our DFT code", "nearest_atoms_of_the_replaced_atom_Å": {"Si": [1.73, 1.73, 1.73]}, "by_charge": {"+1": {"nearest_atoms_Å": {"N": [1.67], "Si": [1.92, 1.92, 1.92]}, "guest_off_its_site_Å": 0.63, "largest_move_of_a_host_atom_Å": 0.61, "the_cell's_moment_μB": 0, "highest_filled_orbital": {"eV": -0.34, "percent_on_the_guest": 0}, "lowest_empty_orbital": {"eV": 5.91, "percent_on_the_guest": 23}}, "0": {"nearest_atoms_Å": {"Si": [1.82, 1.82, 1.82]}, "guest_off_its_site_Å": 0.0, "largest_move_of_a_host_atom_Å": 0.1, "the_cell's_moment_μB": 1, "moment_on_the_guest_μB": 0.59, "highest_filled_orbital": {"eV": 0.33, "percent_on_the_guest": 48}, "lowest_empty_orbital": {"eV": 4.39, "percent_on_the_guest": 55}}, "-1": {"nearest_atoms_Å": {"Si": [1.74, 1.74, 1.74]}, "guest_off_its_site_Å": 0.0, "largest_move_of_a_host_atom_Å": 0.06, "the_cell's_moment_μB": 0, "highest_filled_orbital": {"eV": 1.83, "percent_on_the_guest": 56}, "lowest_empty_orbital": {"eV": 7.26, "percent_on_the_guest": 0}}}}}, "structure": {"host": {"relaxed_in": "r²SCAN", "relaxed_by": "our DFT code", "cell": {"a": 7.606, "c": 2.906}, "sites": [["Si", "6h", 0.1754, 0.406, 0.25], ["N", "2c", "1/3", "2/3", 0.25], ["N", "6h", 0.3303, 0.2991, 0.25]], "starting_structure": "a measured one from the Crystallography Open Database"}, "defect_in_r²SCAN": {"supercell_vectors_Å": [[3.803, -6.587, 5.812], [-7.606, 0.0, 5.812], [-3.803, -6.587, -5.812]], "the_16_nearest_atoms_from_the_guest_by_charge_Å": {"+1": [["N", 0.0, 0.0, -1.67], ["Si", -0.2, -1.82, 0.56], ["Si", -1.47, 1.08, 0.56], ["Si", 1.67, 0.74, 0.56], ["N", 2.57, 0.3, -0.84], ["N", -1.03, -2.38, -0.83], ["N", -1.54, 2.08, -0.83], ["Si", -0.21, -1.81, -2.21], ["Si", -1.46, 1.08, -2.21], ["Si", 1.67, 0.73, -2.21], ["N", -2.85, 0.04, 0.63], ["N", 1.4, -2.49, 0.63], ["N", 1.46, 2.45, 0.63], ["N", 2.42, 0.22, 2.03], ["N", -1.01, -2.2, 2.04], ["N", -1.4, 1.98, 2.04]], "0": [["Si", -0.2, -1.79, 0.0], ["Si", -1.45, 1.07, 0.0], ["Si", 1.65, 0.72, 0.0], ["N", 0.0, 0.0, -2.82], ["N", 0.0, 0.0, 2.83], ["N", 1.39, -2.49, 0.0], ["N", -2.85, 0.05, 0.0], ["N", 1.47, 2.45, 0.0], ["N", 2.48, 0.25, -1.46], ["N", -1.02, -2.27, 1.46], ["N", -1.46, 2.02, -1.46], ["N", 2.48, 0.26, 1.46], ["N", -1.02, -2.27, -1.46], ["N", -1.46, 2.02, 1.46], ["Si", -0.21, -1.73, -2.88], ["Si", -1.39, 1.04, -2.88]], "-1": [["Si", -0.2, -1.73, 0.0], ["Si", -1.39, 1.04, 0.0], ["Si", 1.59, 0.69, 0.0], ["N", -2.84, 0.05, 0.0], ["N", 1.47, 2.44, 0.0], ["N", 1.38, -2.49, 0.0], ["N", -1.47, 2.01, 1.46], ["N", 2.48, 0.26, 1.46], ["N", -1.01, -2.28, 1.46], ["N", 2.48, 0.26, -1.46], ["N", -1.02, -2.28, -1.46], ["N", -1.47, 2.02, -1.46], ["N", 0.0, 0.0, -2.94], ["N", 0.0, 0.0, 2.95], ["Si", 1.59, 0.67, 2.88], ["Si", -0.21, -1.72, 2.88]]}}}, "notes": {"on all the methods": ["Charges from +1 to −1 were calculated, in a supercell of 84 atoms whose images lie 9.6 Å apart. There, at one mean-value k-point, away from Γ, VASP relaxed 48 defect structures with PBEsol, and then, with r²SCAN, the best at each charge that the defect held. A relaxation stops, often at its first step in the second functional, once it is predicted to gain under 4 meV more in the first or 8 meV in the second (16 after its first step), and that gain is counted. One that runs out of steps may have up to 50 meV left. The size correction (after Kumagai and Oba) uses a static permittivity of 7.7 to 7.8 by axis. Of the structures in PBEsol, 20 began from random distortions on the reported site, at charges of +1, 0 and −1. Where PBEsol left other forms near the best there, the lowest few were relaxed in r²SCAN too. Last, three in PBEsol began from the best structure of a nearby charge. That stage found no clearly lower state that is counted. Each of two sites of N had its own search through the charges. The numbers here are for the site N1, on which the defect costs least in r²SCAN, to within 0.05 eV, at a charge of 0.", "The levels on the other site are only for information, and are from r²SCAN's energies in the first supercell, counted from HSE06's valence-band top. On N2 it costs 0.42 eV less in mid-gap, and has (+1/0) at 0.14 eV; (0/−1) at 2.15 eV.", "Only the nearest neighbours are listed, so longer bonds may be left out.", "An element's sites are numbered in the order in which the structure lists them.", "Every value leaves out spin–orbit coupling, which in r²SCAN hardly changes the host's gap.", "The host was relaxed with its symmetry kept. On a coarser k-mesh that both codes took, VASP's gap with the supercell's PAW files differs from our DFT code's in HSE06 by −0.003 eV (−0.1%), and in DD-RSH-CAM by +0.005 eV (+0.1%).", "DD-RSH-CAM's share of exact exchange comes from the electronic permittivity in r²SCAN, and wasn't made self-consistent. Fitted to the screening in the random-phase approximation on r²SCAN's bands, its inverse range is 1.46 Å⁻¹.", "The search can still miss a lower structure. In 91 settled defects of a random sample, twelve further random starting structures at each charge that they held lowered the least energy at some Fermi level by over 0.1 eV in 11, in r²SCAN's first supercell. The median of those falls was 0.4 eV (17% of the gap), and the largest 1.9 eV. Counting unstable charges too, 27 of 424 states fell by over 0.1 eV. This record's values include no such further random structures.", "To scale any error here, 0.1 eV is 1.7% of this crystal's gap in HSE06. The tests and other runs of ours that the methods' notes cite mostly used earlier builds of the programs."], "on r²SCAN": ["Aligned by the mean electrostatic potential, HSE06's valence-band top lies 0.69 eV below r²SCAN's, and its conduction-band bottom 0.10 eV above r²SCAN's, whose gap is 4.98 eV with the supercell's settings. Unless it is said below, a deep level stays put while those edges move, so its depth changes by that edge's shift.", "With r²SCAN, VASP also relaxed the states that are stable or nearly so in a larger supercell, of 168 atoms whose images lie 13.2 Å apart, and corrected them likewise. That changed their energies by +0.09 eV at +1, +0.01 eV at 0 and +0.01 eV at −1. The results include those changes, while the structures and the relaxation that follows a capture are the first cell's. Any other charge takes the change of the nearest one that was repeated. Counting from the valence-band top, the first cell alone gave (+1/0) at 1.03 eV; (0/−1) at 2.64 eV.", "At a charge of −1, it has 3 Si at 1.74 Å, where N had 3 Si at 1.73 Å. At a charge of 0, with one unpaired electron and 64% of the atoms' spin on one C, it has 3 Si at 1.80 Å, where N had 3 Si at 1.73 Å. At a charge of +1, it has 1 N at 1.67 Å and 3 Si at 1.91 Å, where N had 3 Si at 1.73 Å, and lies 0.6 Å off the site.", "At a charge of 0 the defect can capture an electron from the conduction-band bottom, which frees 3.12 eV. The atoms then move, by 1.0 amu^½ Å in mass-weighted distance, and give 0.81 eV to phonons, so the emission peaks at 2.31 eV. Of that relaxation, 0.24 eV is the correction for the cell's size, mostly for the ions' polarisation beyond it. The motion and its forces are only those within the cell. By the forces that set off that motion, the phonons' mean energy is 92 meV, and so the Huang–Rhys factor is 8.8. That makes the band 0.64 eV wide at half its height in the cold, and 0.66 eV at 300 K. The two states' parabolas cross 1.7 eV up, which is the classical barrier to capture without light. Any error in HSE06's gap passes into these energies. Stiff modes rule the phonons' mean energy, so the Huang–Rhys factor is a lower bound. The electron is taken from its band's edge, though by this method it first traps itself in this crystal, by perhaps 0.28 eV, which would lower the zero-phonon line by as much. In our tests of an earlier version of this method in GaN, emission peaks were 0.15 to 0.9 eV too low, or 4 to 26% of its gap.", "N₂ is taken as no richer than at 1000 K and 1 bar, and all else is at 0 K. With the Fermi level less than 1.33 eV below the conduction-band bottom its energy is below zero, so it would form until it had pushed the Fermi level back.", "HSE06 often makes so wide a gap too narrow, by a few tenths of an eV or, in the widest, by over 2 eV, so levels may lie further from one edge or both than is given, and one just inside the true gap may be missed. The edges' error also passes into the formation energies of charged states, and of those with a shallow or localised carrier.", "The chemical potentials rest on energies at 0 K in r²SCAN, by our DFT code, of the elements, the host and any competing phases, each relaxed within its symmetry and searched for lower magnetic states in small cells. Those phases were picked from lists of known and predicted crystals by earlier calculations and learned potentials' estimates, so one may have been missed. Unmeasured cells that seem to be only the host with a little of the guest weren't counted."], "on HSE06": ["Our DFT code then relaxed the perfect cell and three of the defect's structures in HSE06, on the same lattice. The perfect cell's atoms hardly moved. The valence-band top and the gap of 5.77 eV are HSE06's by our DFT code for the crystal's own cell, whose atoms were relaxed likewise, but on a k-mesh and with its symmetry kept. That hardly changed the gap.", "At each structure's end our DFT code searched for a lower electronic state, with the net spin free. The atoms were held in that search, so it can miss a state that is lower only once they have moved. For the states that count it found none more than 0.03 eV lower.", "With r²SCAN, VASP also relaxed the states that are stable or nearly so in a larger supercell, of 168 atoms whose images lie 13.2 Å apart, and corrected them likewise. That changed their energies by +0.09 eV at +1, +0.01 eV at 0 and +0.01 eV at −1. HSE06 wasn't run in that cell, and its energies at those charges are given the same changes. Any other charge takes the change of the nearest one that was repeated.", "As the Fermi level rises through the gap, the defect's charge goes from +1 to 0, then −1. (+1/0) lies 1.12 eV above the valence-band top and 4.64 eV below the conduction-band bottom. (0/−1) lies 2.46 eV above the valence-band top and 3.30 eV below the conduction-band bottom.", "Counting from the valence-band top, the study from r²SCAN's energies, in the same gap, has (+1/0) at 0.95 eV; (0/−1) at 2.64 eV.", "At a charge of −1, it has 3 Si at 1.74 Å, where N had 3 Si at 1.73 Å. At a charge of 0, with one unpaired electron and 57% of the atoms' spin on one C, it has 3 Si at 1.81 Å, where N had 3 Si at 1.73 Å. At a charge of +1, it has 1 N at 1.67 Å and 3 Si at 1.91 Å, where N had 3 Si at 1.73 Å, and lies 0.6 Å off the site.", "The defect's own relaxation in HSE06 gained 0.00 eV at +1, 0.01 eV at 0 and 0.00 eV at −1.", "At a charge of 0 the defect can capture an electron from the conduction-band bottom, which frees 3.30 eV. The atoms then move, by 1.0 amu^½ Å in mass-weighted distance, and give 0.91 eV to phonons, so the emission peaks at 2.39 eV. Of that relaxation, 0.25 eV is the correction for the cell's size, mostly for the ions' polarisation beyond it. The motion and its forces are only those within the cell. By the forces that set off that motion, the phonons' mean energy is 94 meV, and so the Huang–Rhys factor is 9.7. That makes the band 0.69 eV wide at half its height in the cold, and 0.71 eV at 300 K. The two states' parabolas cross 1.6 eV up, which is the classical barrier to capture without light. Any error in HSE06's gap passes into these energies. Stiff modes rule the phonons' mean energy, so the Huang–Rhys factor is a lower bound. This hybrid's light, as it's calculated here, wasn't checked against measurement.", "HSE06 often makes so wide a gap too narrow, by a few tenths of an eV or, in the widest, by over 2 eV, so levels may lie further from one edge or both than is given, and one just inside the true gap may be missed."], "on DD-RSH-CAM": ["Our DFT code then relaxed the perfect cell and three of the defect's structures in DD-RSH-CAM, on the same lattice. The perfect cell's atoms moved by up to 0.01 Å, which gained 0.00 eV, and the defect's structures were given the same moves beforehand. The valence-band top and the gap of 6.87 eV are DD-RSH-CAM's by our DFT code for the crystal's own cell, whose atoms were relaxed likewise, but on a k-mesh and with its symmetry kept. That hardly changed the gap. DD-RSH-CAM's share of exact exchange falls from 100% at short range to 25% at long range, which is the inverse of the crystal's electronic permittivity, and is half way between at 0.3 Å.", "At each structure's end our DFT code searched for a lower electronic state, with the net spin free. The atoms were held in that search, so it can miss a state that is lower only once they have moved. For the states that count it found none more than 0.03 eV lower.", "With r²SCAN, VASP also relaxed the states that are stable or nearly so in a larger supercell, of 168 atoms whose images lie 13.2 Å apart, and corrected them likewise. That changed their energies by +0.09 eV at +1, +0.01 eV at 0 and +0.01 eV at −1. DD-RSH-CAM wasn't run in that cell, and its energies at those charges are given the same changes. Any other charge takes the change of the nearest one that was repeated.", "Counting from the valence-band top, the study from r²SCAN's energies, in HSE06's gap of 5.8 eV, has (+1/0) at 0.95 eV; (0/−1) at 2.64 eV. That puts (+1/0) 4.82 eV and (0/−1) 3.12 eV below HSE06's conduction-band bottom.", "At a charge of −1, it has 3 Si at 1.74 Å, where N had 3 Si at 1.73 Å. At a charge of 0, with one unpaired electron and 59% of the atoms' spin on one C, it has 3 Si at 1.82 Å, where N had 3 Si at 1.73 Å. At a charge of +1, it has 1 N at 1.67 Å and 3 Si at 1.92 Å, where N had 3 Si at 1.73 Å, and lies 0.6 Å off the site.", "The defect's own relaxation in DD-RSH-CAM gained 0.00 eV at +1, 0.02 eV at 0 and 0.00 eV at −1.", "Of that relaxation, 0.25 eV is the correction for the cell's size, mostly for the ions' polarisation beyond it. The motion and its forces are only those within the cell. By the forces that set off that motion, the phonons' mean energy is 95 meV, and so the Huang–Rhys factor is 10. That makes the band 0.72 eV wide at half its height in the cold, and 0.73 eV at 300 K. The two states' parabolas cross 1.8 eV up, which is the classical barrier to capture without light. Any error in DD-RSH-CAM's gap passes into these energies. Stiff modes rule the phonons' mean energy, so the Huang–Rhys factor is a lower bound. This hybrid's light, as it's calculated here, wasn't checked against measurement."]}, "run_times": ["HSE06 single point, with a search for lower states, in our DFT code (84 atoms): 217 s on 8 vCPUs (AMD EPYC).", "HSE06 relaxation, with a search for lower states, in our DFT code (84 atoms): 9 s on one H200.", "HSE06 band edges of the host in our DFT code (14 atoms): 9 s on 16 vCPUs (AMD EPYC).", "HSE06 relaxation of the host's own cell in our DFT code (14 atoms): 15 s on 8 vCPUs (AMD EPYC).", "HSE06 band edges of the host in our DFT code (14 atoms): 36 s on 8 vCPUs (Intel Xeon).", "HSE06 relaxation, with a search for lower states, in our DFT code, 3 runs (84 atoms): 262 to 387 s each on 8 vCPUs (AMD EPYC).", "DD-RSH-CAM single point, with a search for lower states, in our DFT code (84 atoms): 264 s on 8 vCPUs (AMD EPYC).", "DD-RSH-CAM relaxation, with a search for lower states, in our DFT code (84 atoms): 12 s on one H200.", "DD-RSH-CAM band edges of the host in our DFT code (14 atoms): 12 s on 16 vCPUs (AMD EPYC).", "DD-RSH-CAM relaxation of the host's own cell in our DFT code (14 atoms): 55 s on 8 vCPUs (Intel Xeon).", "DD-RSH-CAM band edges of the host in our DFT code (14 atoms): 49 s on 8 vCPUs (Intel Xeon).", "DD-RSH-CAM relaxation, with a search for lower states, in our DFT code, 3 runs (84 atoms): 343 to 509 s each on 8 vCPUs (AMD EPYC, Intel Xeon).", "HSE06 single point, with a search for lower states, in our DFT code (84 atoms): 10 s on one H200.", "DD-RSH-CAM single point, with a search for lower states, in our DFT code (84 atoms): 12 s on one H200.", "HSE06 single point of a reference in our DFT code, 2 runs (2 to 4 atoms): 8 to 26 s each on 8 vCPUs (AMD EPYC).", "r²SCAN single point, with a search for lower states, in our DFT code, 4 runs (84 atoms): 31 to 70 s each on 8 vCPUs (AMD EPYC).", "r²SCAN single point of a reference in our DFT code, 2 runs (2 to 4 atoms): 3 to 4 s each on 8 vCPUs (AMD EPYC).", "G₀W₀ of the host in our DFT code (14 atoms): 8 s on 16 vCPUs (AMD EPYC).", "G₀W₀ of a doped supercell in our DFT code, 2 runs (84 atoms): 57 to 60 s each on 16 vCPUs (AMD EPYC)."]}